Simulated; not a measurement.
{"formula": "La2NiPt4Ga3", "space_group": "P-4m2", "property": "electric field gradients and quadrupole couplings", "method": {"name": "r²SCAN", "program": "our DFT code", "known_error": "In our tests on 74 crystals, 83 quadrupole couplings of various elements lay typically 10% from the measured ones, and within 25% four times in five, though small ones can be far off."}, "notes": ["The gradients are for atoms at rest. Vzz is the tensor's principal value of largest size. A coupling is the size of eQVzz/h, for the isotope's tabulated quadrupole moment Q (Stone, IAEA, INDC(NDS)-0833, 2021). A site's number counts its element's sites in the structure's order. The gradients are calculated with harder PAW data than usual, which can change the gradients at elements other than Pt by about a tenth.", "Spin–orbit coupling is left out, which can move the gradients at and beside Pt. In our tests it moved some heavy elements' by next to nothing, and Bi's in Bi₂Se₃ by over half.", "The gradient at Ni is less sure than the known error says. In our repeats of gradients over 0.3 × 10²¹ V/m² that passed our other checks, our DFT code's and VASP's sizes differed by over a quarter at 17 of 48 sites of Ni and 12 of 44 of Ir, against 4% of all others."], "caution": "Some of these results are doubtful; see the notes after them.", "values": {"sites": {"La": {"Vzz_1e21_V_per_m2": 3.57, "asymmetry": 0.68, "isotope": "139La", "quadrupole_coupling_size_MHz": 17.8, "highest_NQR_line_MHz": 3.62}, "Ni": {"Vzz_1e21_V_per_m2": -2.87, "asymmetry": 0.0, "isotope": "61Ni", "quadrupole_coupling_size_MHz": 11.2, "highest_NQR_line_MHz": 5.62}, "Ga1": {"Vzz_1e21_V_per_m2": -3.61, "asymmetry": 0.0, "isotope": "69Ga", "quadrupole_coupling_size_MHz": 14.9, "highest_NQR_line_MHz": 7.46}, "Ga2": {"Vzz_1e21_V_per_m2": -4.67, "asymmetry": 0.03, "isotope": "69Ga", "quadrupole_coupling_size_MHz": 19.3, "highest_NQR_line_MHz": 9.67}}}, "structure": {"cell": {"a": 4.175, "c": 10.853}, "sites": [["La", "2g", 0, 0.5, 0.2391], ["Ni", "1a", 0, 0, 0], ["Pt", "1c", 0.5, 0.5, 0.5], ["Pt", "1d", 0, 0, 0.5], ["Pt", "2g", 0, 0.5, 0.864], ["Ga", "1b", 0.5, 0.5, 0], ["Ga", "2g", 0, 0.5, 0.632]], "relaxed_in": "r²SCAN", "starting_structure": "a calculated one from the Alexandria database"}, "ground_state": {"method": "r²SCAN", "program": "our DFT code", "energy_above_hull_meV_per_atom": 36, "magnetic_order": "none"}, "notes_on_the_results": {"notes": ["At Pt1, a coarser mesh of k-points changes the gradient by 15%.", "At Pt2, a coarser mesh of k-points changes the gradient by 8%.", "By Löwdin's projections, Pt1's d orbitals hold 8.96 electrons, and dxy + dx²−y² − (dxz + dyz)/2 − dz² is −0.06, with z along the axis of Vzz; Pt2's d orbitals hold 8.97 electrons, and dxy + dx²−y² − (dxz + dyz)/2 − dz² is −0.07, with z along the axis of Vzz; Pt3's d orbitals hold 9.00 electrons, and dxy + dx²−y² − (dxz + dyz)/2 − dz² is +0.03, with z along the axis of Vzz. These counts move charge from anions to cations, so they compare only between sites with like neighbours, and to about 0.03 electron. A positive imbalance makes Vzz more positive, but uneven p orbitals, which aren't counted, often outweigh it.", "The gradient at Pt1, Pt2 and Pt3 is what is left of large parts that cancel. In our repeats of gradients over 0.3 × 10²¹ V/m² that passed our other checks, our DFT code's and VASP's sizes differed by over a quarter at 3 of 36 sites of Pd and 12 of 55 of Pt.", "At La, Ni, Ga1 and Ga2, a coarser mesh of k-points may change the gradient by up to a quarter, or by 0.04 × 10²¹ V/m² where it is small."]}, "run_times": {"this_property": ["Our DFT code, r²SCAN single point with electric field gradients (10 atoms, 2,000 k-points, 800 eV cutoff): 1.8 min on 16 vCPUs (AMD EPYC).", "Our DFT code, r²SCAN single point with electric field gradients (10 atoms, 968 k-points, 800 eV cutoff): 3.3 min on 4 vCPUs (AMD EPYC).", "Our DFT code, r²SCAN single point (10 atoms, 432 k-points): 53 s on 4 vCPUs (AMD EPYC).", "Together these used 45 vCPU-minutes."]}}